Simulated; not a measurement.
{"formula": "KAgHfF6", "space_group": "P312", "property": "effective masses", "method": {"name": "r²SCAN without spin–orbit coupling or phonons, as the bare bands' conductivity masses, averaged over each edge's carriers at 300 K", "program": "The DFT code and BoltzTraP2 26.3.1", "known_error": "We have no test on bands as narrow as its holes', whose masses depend strongly on the functional, and whose real carriers often hop as small polarons, while in our tests the electrons' masses of 12 semiconductors were 8% off HSE06's."}, "notes": ["A carrier's mass is the harmonic mean over directions.", "The distance to the next band is the least at one k-point, among the states within 0.1 eV of the edge.", "A density-of-states mass gives the effective density of states at 300 K, and can lie under the conductivity mass where a band isn't parabolic.", "Spin–orbit coupling splits a degenerate valence top, and can make the holes' density-of-states mass lighter.", "Values are capped at 50 mₑ. A heavier mass is only rough, and the interpolation's noise can make it far too light.", "The remaining notes are on the crystal's structure and ground state.", "r²SCAN puts Cu's and Ag's filled d levels too high, so such a compound's gap is typically 1 to 2 eV too narrow, and can close.", "With spin–orbit coupling a gap in r²SCAN is usually too narrow, so it needn't be nearer the real one than the gap without."], "values": {"electron_mass_mₑ": 0.72, "electron_masses_by_direction_mₑ": {"in the ab plane": 0.67, "along c": 0.82}, "electron_density_of_states_mass_mₑ": 0.71, "effective_density_of_conduction_states_at_300_K_per_cm3": 1.5e+19, "conduction_bottom_at": "Γ", "distance_to_the_next_conduction_band_eV": 2.13, "hole_mass_mₑ": "over 50", "hole_masses_by_direction_mₑ": {"in the ab plane": "over 50", "along c": "over 50"}, "hole_density_of_states_mass_mₑ": 41, "effective_density_of_valence_states_at_300_K_per_cm3": 6.6e+21, "valence_top_at": "A", "distance_to_the_next_valence_band_eV": 0.0}, "structure": {"cell": {"a": 6.039, "c": 5.23}, "sites": [["K", "1a", 0, 0, 0], ["Ag", "1d", "1/3", "2/3", 0.5], ["Hf", "1f", "2/3", "1/3", 0.5], ["F", "6l", 0.3932, 0.0561, 0.715]], "relaxed_in": "r²SCAN", "starting_structure": "a calculated one from the Alexandria database"}, "ground_state": {"method": "r²SCAN", "program": "dft", "energy_above_hull_meV_per_atom": 50, "magnetic_order": "none"}, "notes_on_the_results": {"notes": ["Holes, whose edge lies at A: 61 mₑ in the ab plane and 130 along c, with a harmonic mean of 75. Their density-of-states mass, with all bands and valleys, is 41.0 mₑ. Two bands meet at the edge, to within 5 meV."]}, "run_times": {"this_property": ["r²SCAN single point with band energies, 4 runs (9 atoms, 80 k-points): from 7 s (bands at 1 k-point) to 22 s (bands at 52 k-points) on 4 vCPUs, summing to 53 s.", "r²SCAN single point with band energies, 2 runs (9 atoms, 80 k-points, bands at 320 k-points): 11 to 13 s each on 16 vCPUs (AMD EPYC).", "BoltzTraP2, band interpolation and Boltzmann transport (9 atoms, 3 bands, 118 irreducible k-points): 4 s on 4 vCPUs (Intel Xeon).", "Together these used 10 vCPU-minutes."]}}